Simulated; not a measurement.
{"formula": "Li2BeH4", "space_group": "P2_1/c", "property": "relaxed structure and formation energy", "method": {"name": "r²SCAN", "program": "dft", "known_error": "On compounds other than oxides and halides in our tests, it missed measured formation enthalpies by 0.06 eV per atom and volumes by 1.6% on average. Its competing phases and elements may have used any of our builds. Put on one zero, their energies agreed within 0.13 meV per atom in nine of ten, but about one magnetic run in fifty ended in another state."}, "notes": ["The hull is built from a list of measured and predicted phases of these elements, in the same method. Most of those were relaxed by a learned potential and then loosely by DFT, which in a few left the potential's cell as it was.", "The formation energy leaves out zero-point energy, which matters with so much hydrogen.", "A label such as Li1 counts that element's sites, in the structure's order.", "The formation energy is relative to bcc Li, hcp Be and H₂ molecules.", "The gap in r²SCAN is typically 20 to 30% too narrow, by our tests."], "values": {"formation_energy_eV_per_atom": -0.357, "energy_above_hull_meV_per_atom": 0, "cohesive_energy_eV_per_atom": 2.69, "band_gap_eV": 5.07, "gap_is_direct": true, "least_direct_gap_eV": 5.07, "density_g_per_cm3": 0.76, "volume_Å3_per_atom": 8.39, "magnetic_order": "none", "dimensions_of_bonding": 3, "is_polar": false, "nearest_neighbours_Å": {"Be–H": 1.42, "Li–H": 1.84}, "neighbours": {"Li1": "5 H (4 at 1.84 to 1.96 and 1 at 2.36 Å)", "Li2": "6 H at 1.84 to 2.12 Å [LiH₆ octahedron, uneven bonds, angles 69 to 106°]", "Li3": "7 H at 1.86 to 2.41 Å", "Li4": "5 H at 1.91 to 2.09 Å", "Be1 and Be2": "4 H at 1.42 to 1.43 Å [BeH₄ tetrahedron, angles 105 to 115°]", "H1": "1 Be at 1.43 Å and 3 Li (1 at 1.88, 1 at 2.10 and 1 at 2.41 Å)", "H2, H5, H6 and H7": "1 Be at 1.43 Å and 3 Li at 1.84 to 2.12 Å", "H3": "1 Be at 1.43 Å and 3 Li (1 at 1.84 and 2 at 1.86 Å)", "H4": "1 Be at 1.43 Å and 3 Li (1 at 2.01, 1 at 2.22 and 1 at 2.36 Å)", "H8": "1 Be at 1.42 Å and 2 Li at 1.92 and 2.00 Å"}, "shortest_distances_of_other_pairs_Å": {"Li–Be": 2.49, "Li–Li": 2.86, "Be–Be": 3.53}, "lowest_mixture_of_other_formulas": [{"formula": "LiBeH3", "space_group": "P-1", "share_of_atoms": 0.714, "formation_energy_eV_per_atom": -0.277, "structure_is_from": "the Materials Project"}, {"formula": "LiH", "space_group": "Fm-3m", "share_of_atoms": 0.286, "formation_energy_eV_per_atom": -0.468, "structure_is_from": "the Materials Project"}], "energy_above_that_mixture_meV_per_atom": -26}, "measured": ["Measured at 293 K: a = 7.062 Å, b = 8.338 Å, c = 8.347 Å and β = 93.58° (Bulychev et al., Inorganic Chemistry, 2004; COD 4311660). That crystal had deuterium in place of hydrogen. The relaxed volume is 4.2% smaller. In the measured cell, the relaxed fractional coordinates put every atom within 0.11 Å of its measured place.", "Measured: volume 8.76 Å³/atom (293 K, diffraction)."], "structure": {"cell": {"a": 6.959, "b": 8.258, "c": 8.187, "beta": 92.92}, "sites": [["Li", "4e", 0.0807, 0.073, 0.2943], ["Li", "4e", 0.1822, 0.0749, 0.9414], ["Li", "4e", 0.3422, 0.0902, 0.5906], ["Li", "4e", 0.379, 0.7151, 0.5888], ["Be", "4e", 0.0158, 0.7068, 0.9349], ["Be", "4e", 0.4663, 0.0696, 0.2001], ["H", "4e", 0.0395, 0.1302, 0.7165], ["H", "4e", 0.0517, 0.6248, 0.4093], ["H", "4e", 0.1509, 0.2032, 0.4703], ["H", "4e", 0.1678, 0.6277, 0.027], ["H", "4e", 0.2824, 0.4954, 0.6504], ["H", "4e", 0.4014, 0.0585, 0.8259], ["H", "4e", 0.4733, 0.0921, 0.374], ["H", "4e", 0.4868, 0.717, 0.3781]], "relaxed_in": "r²SCAN", "before_relaxation": {"source": "a measured one, of the deuterated compound, from the Crystallography Open Database", "space_group": "P2_1/c", "cell": {"a": 7.062, "b": 8.338, "c": 8.347, "beta": 93.58}, "sites": [["Li", "4e", 0.0872, 0.0737, 0.2927], ["Li", "4e", 0.1879, 0.0777, 0.9405], ["Li", "4e", 0.3461, 0.0776, 0.5923], ["Li", "4e", 0.3781, 0.7136, 0.5824], ["Be", "4e", 0.0141, 0.709, 0.937], ["Be", "4e", 0.4652, 0.0681, 0.2018], ["H", "4e", 0.0421, 0.1331, 0.7102], ["H", "4e", 0.0621, 0.6277, 0.408], ["H", "4e", 0.1432, 0.2002, 0.4656], ["H", "4e", 0.1674, 0.6255, 0.0192], ["H", "4e", 0.2878, 0.5046, 0.6492], ["H", "4e", 0.403, 0.0585, 0.8311], ["H", "4e", 0.4714, 0.0947, 0.3671], ["H", "4e", 0.4982, 0.7137, 0.3803]]}}, "notes_on_the_results": {"notes": ["DFT reaches this structure both by itself and after a learned potential has taken the relaxation's first steps. No distortion of lower symmetry was looked for, except any that an order of spins or orbitals brings, so the crystal may be unstable against one.", "Through its 5 to 7 H, each Li shares edges with 2 to 5 Li and 1 to 2 Be, and corners with 3 to 5 Li and 3 to 4 Be. Through its 4 H, Be1 shares edges with 3 Li, and corners with 6 Li. Through its 4 H, Be2 shares edges with 2 Li, and corners with 7 Li.", "Learned potentials relaxed some other structures of this formula and put them higher, and DFT didn't calculate them, so one may still be lower. The nearest are in space groups P2_1/m and P1, and are estimated to lie about 30 and 280 meV per atom higher.", "The relaxed crystal is itself among the listed phases, one from the Materials Project, and the Materials Project or the COD lists a sample in its space group.", "No moments survive from a start with parallel spins.", "The band gap is direct, at Γ."]}, "run_times": {"relaxation_and_ground_state": ["The learned potential PET-MAD, first guess at the structure, which DFT may not use (56 atoms): 18 s on 4 vCPUs (AMD EPYC).", "r²SCAN single point, 3 runs (56 atoms): from 7 s (24 k-points, spin-polarised) to 11 s (90 k-points) on 16 vCPUs (AMD EPYC), summing to 26 s.", "r²SCAN relaxation, 2 runs (56 atoms, 5 steps): 7 s (16 k-points) and 17 s (24 k-points) on 16 vCPUs.", "r²SCAN single point with band energies, 2 runs (56 atoms, 24 k-points): 6 s (bands at 5 k-points) and 14 s (bands at 64 k-points) on 16 vCPUs (AMD EPYC).", "Together these used 20 vCPU-minutes."]}}